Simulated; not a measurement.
{"formula": "K2LaReO6", "space_group": "Fm-3m", "property": "Bader charges", "method": {"name": "r²SCAN, with Bader's analysis of the density", "program": "our DFT code", "known_error": "In our tests on over 100 crystals, our DFT code's and VASP's mean charges of an element differed by 0.01 e in the median, and by about 0.3 e at most, in perchlorates, where our DFT code's match a calculation with all the electrons."}, "notes": ["A Bader charge is not an oxidation state: in a salt it's usually smaller, and in an alloy it also counts how the atoms share the space.", "Our own script averages the atoms' charges, and gives any maximum of the density on a bond between two like atoms of a non-metal or metalloid to those atoms.", "The values leave out spin–orbit coupling.", "The remaining notes are on the crystal's structure and ground state.", "The gap in r²SCAN is typically 20 to 30% too narrow, by our tests."], "structure": {"cell": {"a": 8.524}, "sites": [["K", "8c", 0.25, 0.25, 0.25], ["La", "4a", 0, 0, 0], ["Re", "4b", 0.5, 0.5, 0.5], ["O", "24e", 0.28, 0, 0]], "relaxed_in": "r²SCAN", "starting_structure": "a calculated one from the Alexandria database"}, "values": {"mean_charges_e": {"K": 0.87, "La": 2.18, "Re": 3.17, "O": -1.18}, "mean_basin_volumes_Å3": {"K": 18.6, "La": 18.4, "Re": 8.5, "O": 15.1}}, "ground_state": {"method": "r²SCAN", "program": "our DFT code", "energy_above_hull_meV_per_atom": 35, "magnetic_order": "none"}, "run_times": {"this_property": ["Our DFT code, r²SCAN single point with Bader charges (10 atoms, 6×6×6 k-mesh): 12 s on 4 vCPUs (Intel Xeon)."]}}